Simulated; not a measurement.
{"material": "amorphous Si₂N₂O", "defect": "Cl in place of N", "method": "These results are calculated by density functional theory, in the hybrid HSE06 unless a key names another functional. The film is modelled by 6 periodic cells, with no surface, which were chosen from 32 for a low energy, a wide gap and few dangling bonds. First the learned potential PET-MAD-S 1.6 quenched 1 from the melt at about 60 K/ps, with springs to keep hot anions from pairing; learned NEP potentials quenched 5 from the melt at about 4 K/ps and a chosen density, with springs against gas molecules, and the learned PET-MAD-S 1.6 annealed those. r²SCAN then aged each by keeping whichever of over 100 local disturbances lowered it, and r²SCAN+rVV10 relaxed it to zero stress. Plain r²SCAN then relaxed its atoms once more. Each site is a random N atom of a cell. The film only relaxes about the defect, and isn't melted or annealed with it, so an impurity that was there during growth may be bonded otherwise. Our plane-wave PAW DFT code relaxed each charge at fixed volume and spin, first in r²SCAN (500 eV) from distorted starts and from the neighbouring charges' structures, and then in HSE06 (450 eV) from the best of those, at the k-point (¼, ¼, ¼), with Γ too for the band edges. Spin–orbit coupling and zero-point motion are left out. Charged cells have Kumagai and Oba's correction, and vertical levels that of Gake et al., both in our own code, with the film's dielectric constants from perturbation theory in r²SCAN, at Γ in one to three of its cells.", "known_error": "In our tests, mostly on vacancies, H and main-group guests in oxides and nitrides, a site's thermodynamic level in HSE06 moved by 0.05 eV in VASP at the same structures (root mean square), by 0.2 in a cell four times as large, and by 0.2 with 60% more starts, which moved a mean of six sites by 0.1. Most hardly moved, and a few by 1 eV or more. Those starts moved HSE06's vertical levels by 0.4 eV, and formation energies in both HSE06 and r²SCAN by 0.2, apart from two sites in Si₃N₄. Where we compared them, HSE06's gaps of such cells lay from about 1.5 eV under measured ones (SiO₂ and AlN) to about 1 over (Nb₂O₅), so whether a level near an edge is in a real film's gap isn't settled.", "check_against_measurements": "We found no measured level of an identified defect in an amorphous nitride. In HSE06, eleven vertical levels in amorphous oxides were 0.9 eV from measured absorption, photoemission and detrapping energies (root mean square), which misses our bar of 0.6, though an absorption also has the attraction that these leave out. The error in a change was 1.2 eV, against 2.1 for predicting none. HSE06's thermodynamic levels in two silicate glasses failed against redox potentials in melts: under 80% of pairs were in order, and changes were worse than predicting none. A melt compensates each charge and these cells don't, and the errors follow the defect's charge, by about 1 eV for each unit.", "warnings": ["Some of these results are doubtful; see the notes after them."], "definitions": "A level is the Fermi level at which two relaxed charges are equal in energy, whatever barrier lies between them. A vertical level keeps the atoms of its first charge, and has no attraction between electron and hole. Each method's edges are its own highest filled and lowest empty levels of the same cell with nothing added. They can be tail states, and they and the film's own traps can lie on the miscoordinated atoms that a fast quench leaves. U is the level at which a charge gains an electron less that at which it loses one. It is given only at sites where every carrier is on or beside the defect, so its mean needn't be the difference of the mean levels. A carrier counts as spread if under about half of it lies in a sphere of 15 atoms' volume. So small a cell can't hold a shallow, hydrogen-like state. A state with no unpaired electron is spin-restricted. Each method has its own state of each charge, which is the lowest that it found, except that one with a spread carrier has to be 0.7 eV lower to count, and one with a carrier trapped elsewhere 0.5 eV. Charges that weren't tried can be lower, as the film itself can trap further carriers. A bond is any contact within 0.45 Å of the covalent radii's sum that no third atom bridges at over 80°. Formation energies have the Fermi level at the method's own valence edge, and exchange atoms with Cl₂ molecules and N₂ molecules. They leave out what the glass itself gained, where undoing the defect shows a gain. An atom's spin or share is that in its Voronoi cell.", "charges_tried": ["+2", "+1", "0", "−1"], "site": "3 of 6", "place_angstrom": [1.88, 7.98, 1.6], "bonds_of_the_N_that_was_there_in_r2scan": "Si at 1.70, Si at 1.72, Si at 1.74 Å", "the_host_cells_atoms_by_number_of_bonds_in_r2scan": {"N": {"2": 1, "3": 42, "4": 1}, "O": {"2": 22}, "Si": {"4": 44}}, "structure_before_relaxing_made_from_the_r2scan_host": {"lattice_angstrom": [[10.882, 0.043, 0.028], [0.043, 10.531, -0.112], [0.028, -0.112, 10.928]], "positions_angstrom": {"N1": [3.54, 1.75, 7.59], "N2": [4.37, 1.35, 4.31], "N3": [6.91, 5.54, 5.62], "N4": [8.77, 7.48, 9.7], "N5": [7.25, 0.51, 3.97], "N6": [9.35, 7.92, 1.51], "N7": [2.83, 6.59, 3.69], "N8": [6.58, 8.0, 3.61], "N9": [4.87, 3.47, 5.88], "N10": [1.33, 0.74, 10.61], "N11": [2.66, 8.43, 6.0], "N12": [3.5, 10.51, 1.54], "N13": [9.22, 5.3, 0.28], "N14": [0.47, 10.29, 5.78], "N15": [8.69, 10.05, 10.65], "N16": [6.85, 6.48, 1.31], "N17": [10.92, 7.11, 3.71], "N18": [3.89, 5.09, 1.37], "N19": [2.04, 6.16, 10.32], "N20": [1.95, 9.88, 8.11], "N21": [6.34, 1.31, 6.62], "N22": [5.47, 5.63, 9.98], "N23": [10.77, 5.55, 8.6], "N24": [2.93, 4.0, 3.85], "N25": [4.69, 7.68, 1.34], "N26": [8.09, 1.67, 8.77], "N27": [4.8, 7.43, 5.56], "N28": [6.72, 2.89, 4.08], "N29": [7.58, 9.65, 8.17], "N30": [2.05, 2.85, 5.73], "N31": [10.25, -0.04, 8.55], "N32": [5.35, 5.42, 3.75], "N33": [8.02, 5.11, 8.52], "N34": [9.54, 5.86, 6.01], "N35": [0.86, 2.49, 1.92], "N36": [0.3, 8.65, 10.29], "N37": [3.69, 9.12, 3.49], "N38": [1.55, 3.73, 10.6], "N39": [7.3, 3.44, 10.73], "N40": [10.88, 4.27, 4.09], "N41": [4.73, 9.72, 7.41], "N42": [5.84, 3.13, 8.7], "N43": [8.96, 3.05, 2.29], "O44": [6.29, 0.71, 10.39], "O45": [0.34, 7.77, 7.07], "O46": [1.95, 0.72, 3.89], "O47": [6.03, 8.27, 9.91], "O48": [2.86, 8.91, 10.51], "O49": [10.34, 1.63, 4.09], "O50": [3.95, 7.26, 8.25], "O51": [1.28, 5.48, 6.0], "O52": [9.19, 1.22, 6.46], "O53": [0.64, 2.01, 7.7], "O54": [7.22, 1.41, 1.57], "O55": [8.78, 5.78, 3.1], "O56": [8.95, 8.87, 4.18], "O57": [8.04, 3.49, 6.53], "O58": [10.03, 2.57, 10.71], "O59": [1.28, 5.42, 1.89], "O60": [6.84, 9.31, 5.75], "O61": [6.55, 7.17, 7.9], "O62": [6.74, 9.43, 1.44], "O63": [3.84, 0.51, 9.84], "O64": [0.08, 9.72, 2.98], "O65": [2.2, 4.15, 8.12], "Si66": [9.97, 5.73, 4.25], "Si67": [1.35, 4.88, 9.32], "Si68": [1.69, 7.78, 10.83], "Si69": [1.44, 6.79, 2.74], "Si70": [4.1, 8.18, 6.9], "Si71": [7.39, 8.16, 8.93], "Si72": [6.05, 1.45, 4.75], "Si73": [6.26, 7.97, 1.94], "Si74": [8.14, 5.13, 6.73], "Si75": [8.88, 3.58, 0.58], "Si76": [2.27, 5.05, 0.65], "Si77": [10.57, 2.9, 3.01], "Si78": [2.83, 0.15, 0.1], "Si79": [5.19, 6.1, 0.76], "Si80": [2.08, 2.7, 7.38], "Si81": [3.43, 8.73, 1.81], "Si82": [6.05, 4.27, 4.82], "Si83": [6.04, 6.73, 4.68], "Si84": [7.97, 2.02, 7.12], "Si85": [0.76, 10.09, 9.39], "Si86": [3.78, 5.25, 3.12], "Si87": [1.28, 9.05, 6.69], "Si88": [0.08, 6.16, 6.92], "Si89": [3.43, 7.88, 4.6], "Si90": [3.47, 0.17, 8.29], "Si91": [5.33, 7.04, 9.05], "Si92": [7.73, 2.02, 2.98], "Si93": [10.62, 0.82, 7.11], "Si94": [6.78, 2.12, 9.77], "Si95": [1.5, 4.24, 4.89], "Si96": [6.36, 10.09, 7.05], "Si97": [6.67, 4.49, 9.46], "Si98": [7.17, 0.12, 0.64], "Si99": [3.39, 0.25, 3.37], "Si100": [0.43, 0.3, 4.22], "Si101": [3.54, 2.79, 4.89], "Si102": [10.03, 8.44, 3.06], "Si103": [8.55, 6.32, 1.54], "Si104": [0.7, 2.42, 0.31], "Si105": [5.05, 2.54, 7.3], "Si106": [9.27, 5.8, 9.52], "Si107": [8.68, 0.1, 9.11], "Si108": [9.56, 8.53, 10.86], "Si109": [7.42, 9.37, 4.25], "Cl110": [1.88, 7.98, 1.6]}}, "gap_in_hse06_ev": 4.23, "gap_in_r2scan_ev": 3.28, "levels": [{"charges": "+2/+1", "above_valence_edge_in_hse06_ev": 1.7, "below_conduction_edge_in_hse06_ev": 2.53, "above_valence_edge_in_r2scan_ev": 0.96, "notes_on_hse06": ["Here a carrier lies mainly on the film's atoms beyond the defect's first neighbours at charge +1, in a trap that the film has anyway or that the defect made."]}, {"charges": "+1/0", "above_valence_edge_in_hse06_ev": 1.4, "below_conduction_edge_in_hse06_ev": 2.83, "above_valence_edge_in_r2scan_ev": 0.81, "notes_on_hse06": ["Here a carrier lies mainly on the film's atoms beyond the defect's first neighbours at charge +1, in a trap that the film has anyway or that the defect made."]}, {"charges": "0/−1", "above_valence_edge_in_hse06_ev": 3.17, "below_conduction_edge_in_hse06_ev": 1.06, "above_valence_edge_in_r2scan_ev": 2.46, "notes_on_hse06": ["Here the spin changes on the atoms beside the Cl, and hardly on the Cl itself."]}, {"charges": "+2/0", "above_valence_edge_in_hse06_ev": 1.55, "below_conduction_edge_in_hse06_ev": 2.68, "above_valence_edge_in_r2scan_ev": 0.89}], "vertical_levels": [{"from_charge": "−1", "to_charge": "0", "above_valence_edge_in_hse06_ev": 1.03, "below_conduction_edge_in_hse06_ev": 3.2}], "states_in_hse06": [{"charge": "+2", "unpaired_electrons": 0, "lowest_of_the_charges_tried_at_fermi_levels": "below 1.55 eV", "formation_energy_in_hse06_ev": 2.21, "formation_energy_in_r2scan_ev": 3.48, "correction_included_in_hse06_ev": 1.26, "bonds_of_the_added_Cl": "Si at 2.15, Si at 2.16 Å", "other_minima": [{"uncorrected_energy_over_this_in_hse06_ev": 0.14, "unpaired_electrons": 0}], "unpaired_electrons_tried_in_either_method": [0], "starts": {"HSE06": 2, "r²SCAN": 7}, "largest_force_ev_per_angstrom": 0.028, "relaxed_positions_of_atoms_that_moved_over_0.15_angstrom": {"N7": [2.7, 6.51, 3.68], "N17": [10.8, 7.15, 3.81], "N40": [11.09, 4.6, 3.95], "O49": [10.48, 1.84, 4.17], "O54": [7.42, 1.39, 1.58], "O59": [1.21, 5.5, 1.7], "O64": [-0.08, 9.85, 3.04], "Si66": [9.81, 5.82, 4.35], "Si68": [1.72, 7.78, 10.5], "Si69": [1.13, 6.1, 3.16], "Si81": [3.65, 8.85, 1.76], "Si95": [1.6, 4.29, 5.0], "Cl110": [1.6, 8.2, 1.69]}}, {"charge": "+1", "unpaired_electrons": 1, "carriers": "some trapped elsewhere in the film", "formation_energy_in_hse06_ev": 3.91, "formation_energy_in_r2scan_ev": 4.44, "correction_included_in_hse06_ev": 0.45, "bonds_of_the_added_Cl": "Si at 2.08, Si at 2.19 Å", "atoms_with_most_spin": [{"atom": "Si68", "spin": 0.59, "from_the_added_atom_angstrom": 2.8, "bonds": "N at 1.72, O at 1.76, N at 1.77 Å"}], "other_minima": [{"uncorrected_energy_over_this_in_hse06_ev": 1.05, "unpaired_electrons": 1}], "unpaired_electrons_tried_in_either_method": [1], "starts": {"HSE06": 3, "r²SCAN": 12}, "largest_force_ev_per_angstrom": 0.012, "relaxed_positions_of_atoms_that_moved_over_0.15_angstrom": {"N12": [3.58, 10.64, 1.49], "N37": [3.79, 9.15, 3.37], "O48": [2.95, 8.9, 10.7], "O56": [8.86, 8.78, 4.28], "O64": [-0.16, 9.8, 3.06], "Si68": [1.84, 7.78, 9.89], "Si69": [1.34, 6.65, 2.96], "Si81": [3.64, 8.89, 1.63], "Cl110": [1.52, 8.32, 1.73]}}, {"charge": "0", "unpaired_electrons": 0, "carriers": "on or beside the defect", "lowest_of_the_charges_tried_at_fermi_levels": "above 1.55 eV and below 3.17 eV", "formation_energy_in_hse06_ev": 5.32, "formation_energy_in_r2scan_ev": 5.26, "bonds_of_the_added_Cl": "Si at 2.11, Si at 2.13 Å", "shortest_new_or_shortened_unbridged_contacts_between_the_films_cations": ["Si69–Si95 at 2.20 Å"], "unpaired_electrons_tried_in_either_method": [0, 2], "starts": {"HSE06": 1, "r²SCAN": 21}, "largest_force_ev_per_angstrom": 0.014, "relaxed_positions_of_atoms_that_moved_over_0.15_angstrom": {"N2": [4.36, 1.25, 4.44], "N7": [3.01, 6.52, 3.61], "N17": [10.87, 6.88, 3.85], "N18": [3.94, 5.2, 1.24], "N24": [3.47, 3.64, 3.34], "N30": [2.12, 3.06, 5.58], "N32": [5.5, 5.45, 3.68], "N34": [9.39, 5.95, 6.15], "N35": [0.73, 2.57, 2.0], "N40": [10.43, 4.07, 4.36], "O49": [10.26, 1.45, 4.04], "O51": [1.05, 5.39, 6.26], "O53": [0.67, 2.04, 7.51], "O64": [0.13, 9.53, 3.08], "Si66": [9.73, 5.64, 4.39], "Si68": [1.72, 7.79, 10.51], "Si69": [1.43, 5.91, 3.44], "Si77": [10.4, 2.83, 3.09], "Si80": [2.1, 2.76, 7.24], "Si81": [3.69, 8.87, 1.8], "Si86": [3.98, 5.14, 3.0], "Si88": [-0.07, 6.21, 7.05], "Si95": [1.17, 4.34, 4.97], "Si101": [3.61, 2.86, 4.75], "Si102": [10.08, 8.25, 3.15], "Cl110": [1.72, 8.06, 1.68]}}, {"charge": "−1", "unpaired_electrons": 1, "carriers": "on or beside the defect", "lowest_of_the_charges_tried_at_fermi_levels": "above 3.17 eV", "formation_energy_in_hse06_ev": 8.49, "formation_energy_in_r2scan_ev": 7.71, "correction_included_in_hse06_ev": 0.14, "bonds_of_the_added_Cl": "Si at 2.06 Å", "shortest_new_or_shortened_unbridged_contacts_between_the_films_cations": ["Si69–Si95 at 2.21 Å"], "atoms_with_most_spin": [{"atom": "Si68", "spin": 0.59, "from_the_added_atom_angstrom": 2.6, "bonds": "N at 1.72, O at 1.73, N at 1.77 Å"}], "unpaired_electrons_tried_in_either_method": [1], "starts": {"HSE06": 1, "r²SCAN": 29}, "largest_force_ev_per_angstrom": 0.031, "relaxed_positions_of_atoms_that_moved_over_0.15_angstrom": {"N2": [4.37, 1.22, 4.44], "N7": [3.03, 6.49, 3.63], "N17": [10.87, 6.89, 3.85], "N18": [3.95, 5.18, 1.24], "N24": [3.51, 3.61, 3.33], "N30": [2.12, 3.07, 5.56], "N32": [5.51, 5.45, 3.67], "N34": [9.39, 5.94, 6.15], "N35": [0.72, 2.55, 2.01], "N40": [10.44, 4.08, 4.36], "O49": [10.27, 1.48, 4.06], "O51": [1.06, 5.4, 6.25], "O53": [0.66, 2.06, 7.48], "O64": [0.11, 9.57, 3.07], "Si66": [9.73, 5.66, 4.38], "Si68": [1.8, 7.78, 9.94], "Si69": [1.44, 5.94, 3.41], "Si77": [10.41, 2.84, 3.1], "Si80": [2.1, 2.76, 7.22], "Si81": [3.54, 8.83, 1.72], "Si86": [3.98, 5.13, 3.0], "Si88": [-0.07, 6.21, 7.05], "Si95": [1.18, 4.37, 4.95], "Si101": [3.62, 2.83, 4.73], "Si102": [10.1, 8.27, 3.13], "Cl110": [1.66, 8.01, 1.64]}}], "notes_on_the_results": {"warnings": ["In Si₃N₄, in both HSE06 and r²SCAN, a longer search lowered a few sites of defects in place of N by 2 eV or more, as the network rebonded about them, so these formation energies are the least settled."]}}